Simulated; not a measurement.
{"formula": "LiCuVO4", "space_group": "Imma", "property": "magnetic ordering temperature, exchange couplings and magnons", "method": {"name": "r²SCAN+U (U = 3 eV on Cu and 1 eV on V) fit to collinear orders' energies, with a classical Monte Carlo", "program": "The DFT code and UppASD 6.0.2", "known_error": "Our tests had too few crystals with such spins to give its error."}, "notes": ["These values belong to the calculated collinear order, which may well not be the real one, and another order would have others.", "The couplings are from the energies of collinear orders, with the relaxed crystal held. 15 runs were made, in cells of up to 28 atoms. The k-meshes have 32 to 72 points.", "Without a U, this fit gave KCuF₃ five times its measured temperature, so with spins on Cu its temperatures may be far too high.", "The model leaves out anisotropy, which can hold a collinear order against a small gain.", "The Curie–Weiss temperature is much rougher than an ordering temperature, and can have the wrong sign where couplings compete.", "A coupling's neighbours are the number of such pairs that an atom of its first site has, on average.", "With the same couplings, quantum spins S would have mean-field and Curie–Weiss temperatures (S + 1)/S times as large as these classical ones.", "With a U the couplings and magnons may still be too strong. Classical spins order too low, which can hide that in the temperature.", "The remaining notes are on the crystal's structure and ground state.", "In our tests on ten oxides and oxychlorides of divalent Cu, the gap in r²SCAN with a U missed measured ones by 0.4 eV on average, and was from 1.0 too narrow to 0.4 too wide.", "r²SCAN+U can choose the wrong magnetic order, or give one to a crystal that really has none."], "caution": "Some of these results are doubtful; see the notes after them.", "structure": {"cell": {"a": 5.759, "b": 5.647, "c": 8.741}, "sites": [["Li", "4a", 0, 0, 0], ["Cu", "4c", 0.25, 0.25, 0.25], ["V", "4e", 0, 0.25, 0.6334], ["O", "8h", 0, 0.0121, 0.2508], ["O", "8i", 0.2359, 0.25, 0.5228]], "relaxed_in": "r²SCAN+U (U = 3 eV on Cu and 1 eV on V)", "starting_structure": "a calculated one from the Materials Project"}, "values": {"neel_temperature_K": null, "mean_field_temperature_K": null, "curie_weiss_temperature_K": 10, "model_keeps_the_order": false, "magnon_bandwidth_meV": null, "mean_spins_with_what_they_induce_μB": {"Cu": 1.0}, "chief_couplings": [{"pair": "Cu–Cu", "distance_Å": 2.88, "neighbours": 2, "spins": "half opposed", "J_meV": 3.6}, {"pair": "Cu–Cu", "distance_Å": 5.76, "neighbours": 2, "spins": "opposed", "J_meV": -2.37}, {"pair": "Cu–Cu", "distance_Å": 6.34, "neighbours": 4, "spins": "half opposed", "J_meV": 0.04}]}, "measured": ["The measured magnetic order of its Cu atoms is antiferromagnetic, in an incommensurate planar spiral, by neutron diffraction, at low temperature (quoted by Büttgen et al., arXiv:0912.4376, 2009).", "The measured Néel temperature of its Cu atoms is about 2.3 K, by magnetic susceptibility, on a single crystal (Krug von Nidda et al., arXiv:cond-mat/0201403, 2002).", "A real order can be non-collinear, or repeat over a longer distance than any of the few arrangements that are calculated.", "Measured: Curie-Weiss temperature -30 K (orthorhombically distorted spinel, fit above 100 K)."], "ground_state": {"method": "r²SCAN+U", "program": "dft", "energy_above_hull_meV_per_atom": 1, "magnetic_order": "antiferromagnetic"}, "notes_on_the_results": {"notes": ["They are fitted to E = −Σ J e·e over pairs of unit vectors, so a positive J favours parallel spins. There are 7 couplings, out to 6.3 Å, which take in those of longer bonds. Of the couplings, 4 are too small to tell from none, and taken as none. The fit misses the energies by 0.06 meV per spin, where those energies span 8.5 meV per spin.", "All of one atom's couplings add up to: Cu +4.74 meV. In such a sum each counts as positive where it favours this order. In the model, parallel spins lie 1.1 meV per spin above this order, with the structure held.", "Cooled in UppASD, the model ends in a spiral or canted state, 0.71 meV per spin below this order. That gain is 23.2% of the cooled state's energy. In that state the Cu–Cu pairs at 2.88 Å that are opposed in this order have a mean cosine of +0.38, and the Cu–Cu pairs at 2.88 Å that are parallel in this order have a mean cosine of +0.38.", "In a classical Monte Carlo (UppASD) the cooled state orders at 2.6 K, against 24 K in mean field. Since that state isn't the collinear order that was calculated, neither of its temperatures is given as a value. Its couplings of over a twentieth of the strongest join the spins only into chains. The Monte Carlo's figure then rests on what little holds the order together, and on the shape of the sample that was simulated, so it isn't given as a value. Whether and where the real crystal orders would also depend on quantum fluctuations and on the anisotropy, which is left out.", "The remaining notes are on the crystal's structure and ground state.", "The crystal's relaxation moved far from the starting structure.", "Learned potentials relaxed some other structures of this formula and put them higher, and DFT didn't calculate them, so one may still be lower."]}, "run_times": {"this_property": ["r²SCAN+U single point, 14 runs (spin-polarised): from 14 s (14 atoms, 72 k-points) to 56 s (28 atoms, 32 k-points) on 4 vCPUs (AMD EPYC), summing to 8.1 min.", "r²SCAN+U single point (28 atoms, 32 k-points, spin-polarised): 16 s on 16 vCPUs (AMD EPYC).", "UppASD, classical Heisenberg Monte Carlo temperature scan with the model's ground state (4 spins and 16 couplings per cell, supercells of some thousands of spins): 26 s on 16 vCPUs (AMD EPYC).", "Together these used 44 vCPU-minutes."]}}